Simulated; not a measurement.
{"formula": "Hf3Co8Au", "space_group": "P3m1", "property": "plasma frequency and Fermi velocity", "method": {"name": "r²SCAN", "program": "The DFT code and BoltzTraP2 26.3.1", "known_error": "In our tests on 28 metals, its plasma frequencies missed the measured ones by 13% in the median and were mostly too high, most of all in the magnets Fe and FeSn, at 1.7 and 2.6 times the measured."}, "notes": ["BoltzTraP2 interpolated the bands from 1117 irreducible k-points. The sums over the Fermi surface are at 300 K, without spin–orbit coupling. The plasma frequency is Drude's, unscreened. All electrons are taken to have one mean free path λ, which isn't calculated. Correlations that make electrons heavier are left out.", "These are the figures of the magnetic order that is given, and can change much with that order.", "The remaining notes are on the crystal's structure and ground state.", "r²SCAN puts the magnetic metals Cr, Fe and Co too low in energy beside many of their compounds, so one that has been made can seem unstable, most of all where that element is among its competing phases.", "r²SCAN can give a metal moments that are too large, or that the real one lacks, and can choose the wrong order."], "values": {"plasma_frequency_eV": 2.62, "rms_fermi_velocity_1e5_m_per_s": 1.78, "resistivity_times_mean_free_path_1e-16_ohm_m2": 16.1, "lowest_plasma_frequency_eV": 2.59, "highest_plasma_frequency_eV": 2.67, "resistivity_times_mean_free_path_along_best_axis_1e-16_ohm_m2": 16.0, "resistivity_times_mean_free_path_along_worst_axis_1e-16_ohm_m2": 16.1, "spin_polarisation_of_current_percent": 41}, "structure": {"cell": {"a": 4.836, "c": 7.964}, "sites": [["Hf", "1a", 0, 0, 0], ["Hf", "1a", 0, 0, 0.3835], ["Hf", "1b", "1/3", "2/3", 0.5323], ["Co", "1c", "2/3", "1/3", 0.4474], ["Co", "1c", "2/3", "1/3", 0.9548], ["Co", "3d", 0.4971, 0.5029, 0.2025], ["Co", "3d", 0.8319, 0.1681, 0.6976], ["Au", "1b", "1/3", "2/3", 0.8936]], "relaxed_in": "r²SCAN", "starting_structure": "a calculated one from the Alexandria database"}, "ground_state": {"method": "r²SCAN", "program": "dft", "energy_above_hull_meV_per_atom": 35, "magnetic_order": "ferromagnetic"}, "notes_on_the_results": {"notes": ["The plasma frequency is 2.59 eV in the ab plane and 2.67 along c, with a root mean square of 2.62.", "The resistivity times λ is 16.1 × 10⁻¹⁶ Ω m² in the ab plane and 16.0 along c, with a harmonic mean of 16.1.", "The mean plasma frequency is 2.19 eV for the majority spin and 1.42 eV for the minority spin, which add in squares. In these sums the two spins have 0.26 and 0.86 states per eV and atom, with root-mean-square velocities of 3.11 and 1.10 × 10⁵ m/s. With one relaxation time, the current's spin polarisation is 41%, in favour of the majority spin."]}, "run_times": {"this_property": ["r²SCAN single point with band energies, 10 runs (12 atoms, 800 k-points, spin-polarised): from 53 s (bands at 69 k-points) to 1.9 min (bands at 320 k-points) on 16 vCPUs, summing to 13 min.", "BoltzTraP2, band interpolation and Boltzmann transport, 4 runs (12 atoms, 21 bands): from 7 s (69 irreducible k-points) to 15 s (1,117 irreducible k-points) on 4 vCPUs (Intel Xeon), summing to 38 s.", "Together these used 3.4 vCPU-hours."]}}